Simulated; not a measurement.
{"formula": "LaY6Se8", "space_group": "Fm-3m", "property": "relaxed structure and formation energy", "method": {"name": "r²SCAN+rVV10", "program": "dft"}, "notes": ["A learned potential took the relaxation's first steps, and DFT finished it. No distortion of lower symmetry was looked for, except any that an order of spins or orbitals brings, so the crystal may be unstable against one.", "The hull is built from a list of measured and predicted phases of these elements, in the same method. Most of those were relaxed by a learned potential and then loosely by DFT, which in a few left the potential's cell as it was.", "In our tests the cohesive energies of 22 transition metals missed by 0.4 eV per atom on average, and a compound carries its elements' errors in proportion.", "The states at the Fermi level are averaged over about 0.1 eV.", "A label such as Se1 counts that element's sites, in the structure's order.", "The formation energy is relative to double hcp La, hcp Y (ferromagnetic in r²SCAN+rVV10, unlike the real metal; the moments lower that metal by about 40 meV per Y atom) and trigonal Se.", "Our list of phases has no other structure of this formula, so none was compared."], "structure": {"cell": {"a": 11.492}, "sites": [["La", "4a", 0, 0, 0], ["Y", "24d", 0, 0.25, 0.25], ["Se", "8c", 0.25, 0.25, 0.25], ["Se", "24e", 0.2616, 0, 0]], "relaxed_in": "r²SCAN+rVV10", "before_relaxation": {"source": "a calculated one from the Alexandria database", "space_group": "Fm-3m", "cell": {"a": 11.566}, "sites": [["La", "4a", 0, 0, 0], ["Y", "24d", 0, 0.25, 0.25], ["Se", "8c", 0.25, 0.25, 0.25], ["Se", "24e", 0.2616, 0, 0]]}}, "values": {"formation_energy_eV_per_atom": -2.125, "energy_above_hull_meV_per_atom": 38, "cohesive_energy_eV_per_atom": 5.59, "band_gap_eV": 0.0, "states_at_fermi_level_per_eV_per_atom": 0.34, "unenhanced_sommerfeld_coefficient_mJ_per_K2_per_mol_of_atoms": 0.79, "density_g_per_cm3": 5.71, "volume_Å3_per_atom": 25.29, "magnetic_order": "none", "dimensions_of_bonding": 3, "is_polar": false, "nearest_neighbours_Å": {"Y–Se": 2.87, "La–Se": 3.01}, "neighbours": {"La": "6 Se at 3.01 Å [LaSe₆ octahedron]", "Y": "6 Se (2 at 2.87 and 4 at 2.88 Å) [YSe₆ octahedron, angles 85 to 95°]", "Se1": "6 Y at 2.87 Å", "Se2": "4 Y at 2.88 Å and 1 La at 3.01 Å"}, "lowest_mixture_of_other_formulas": [{"formula": "Y5Se6", "space_group": "C2/m", "share_of_atoms": 0.733, "formation_energy_eV_per_atom": -2.163, "structure_is_from": "Alexandria"}, {"formula": "LaYSe2", "space_group": "R-3m", "share_of_atoms": 0.267, "formation_energy_eV_per_atom": -2.164, "structure_is_by_analogy": true}], "energy_above_that_mixture_meV_per_atom": 38}, "notes_on_the_results": {"notes": ["Through its 6 Se, La shares edges with 12 Y. Through its 6 Se, Y shares edges with 2 La and 8 Y, and corners with 6 Y (Y–Se–Y 175 to 180°).", "No lower state came from starting with parallel spins."], "on_the_method": {"known_error": "On compounds with a large volume per atom in our tests, it missed measured formation enthalpies by 0.06 eV per atom and volumes by 1.7% on average. Its competing phases and elements may have used any of our builds. Put on one zero, their energies agreed within 0.13 meV per atom in nine of ten, but about one magnetic run in fifty ended in another state."}}, "run_times": {"relaxation_and_ground_state": ["The learned potential PET-MAD, first guess at the structure, which DFT may not use (15 atoms): 13 s on 4 vCPUs (AMD EPYC).", "r²SCAN+rVV10 single point, 5 runs (15 atoms): from 10 s (5×5×5 k-mesh, light settings) to 19 s (5×5×5 k-mesh, spin-polarised, light settings) on 4 vCPUs (Intel Xeon), summing to 77 s.", "r²SCAN+rVV10 relaxation (15 atoms, 5×5×5 k-mesh, 4 steps): 9 s on 16 vCPUs (AMD EPYC).", "r²SCAN+rVV10 single point with band energies (15 atoms, 5×5×5 k-mesh, bands at 29 k-points): 8 s on 16 vCPUs (AMD EPYC).", "Together these used 11 vCPU-minutes."]}}